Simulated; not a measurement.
{"formula": "Fe6NiGe", "space_group": "C2/m", "property": "relaxed structure and formation energy", "method": {"name": "r²SCAN", "program": "dft", "known_error": "On magnetic metals in our tests, it missed measured formation enthalpies by 0.08 eV per atom and volumes by 2% on average. Its competing phases and elements may have used any of our builds. Put on one zero, their energies agreed within 0.13 meV per atom in nine of ten, but about one magnetic run in fifty ended in another state."}, "notes": ["DFT took every step of the relaxation. No distortion of lower symmetry was looked for, except any that an order of spins or orbitals brings, so the crystal may be unstable against one.", "The hull is built from a list of measured and predicted phases of these elements, in the same method. Most of those were relaxed by a learned potential and then loosely by DFT, which in a few left the potential's cell as it was.", "In our tests the cohesive energies of 22 transition metals missed by 0.4 eV per atom on average, and a compound carries its elements' errors in proportion.", "The states at the Fermi level are averaged over about 0.1 eV.", "A label such as Fe1 counts that element's sites, in the structure's order.", "The formation energy is relative to ferromagnetic bcc Fe, ferromagnetic fcc Ni and diamond Ge.", "Our list of phases has no other structure of this formula, so none was compared.", "r²SCAN puts the magnetic metals Cr, Fe and Co too low in energy beside many of their compounds, so one that has been made can seem unstable, most of all where that element is among its competing phases. In our tests, the formation energies of CoSb, Co₂P, Zr₂Co, HfCo₂, FeGe, FeSi and Cr₃Si lay about 0.1 to 0.2 eV per atom above measured ones, but those of Pt's alloys with Cr or Fe (CrPt₃, FePt, FePt₃ and Fe₃Pt) lay about as far below.", "r²SCAN can give a metal moments that are too large, or that the real one lacks, and can choose the wrong order."], "caution": "Some of these results are doubtful; see the notes after them.", "values": {"formation_energy_eV_per_atom": -0.017, "energy_above_hull_meV_per_atom": 68, "cohesive_energy_eV_per_atom": 4.58, "band_gap_eV": 0.0, "states_at_fermi_level_per_eV_per_atom": 0.74, "unenhanced_sommerfeld_coefficient_mJ_per_K2_per_mol_of_atoms": 1.73, "density_g_per_cm3": 8.14, "volume_Å3_per_atom": 11.89, "magnetic_order": "ferromagnetic", "kind_of_order_is_decided_in_this_method": true, "net_moment_μB_per_formula_unit": 17.15, "dimensions_of_bonding": 3, "is_polar": false, "nearest_neighbours_Å": {"Fe–Fe": 2.46, "Fe–Ni": 2.47, "Fe–Ge": 2.5}, "neighbours": {"Fe1": "8 Fe at 2.46 to 2.87 Å, 1 Ni at 2.47 Å and 3 Ge at 2.50 Å", "Fe2": "8 Fe at 2.46 to 2.53 Å, 2 Ge at 2.80 Å and 2 Ni at 2.84 Å", "Fe3": "3 Ni (2 at 2.47 and 1 at 2.49 Å), 10 Fe at 2.50 to 2.99 Å and 1 Ge at 2.55 Å", "Ni": "12 Fe (6 at 2.47, 2 at 2.49 and 4 at 2.84 Å)", "Ge": "12 Fe (6 at 2.50, 2 at 2.55 and 4 at 2.80 Å)"}, "shortest_distances_of_other_pairs_Å": {"Ni–Ni": 3.97, "Ge–Ge": 3.97}, "lowest_mixture_of_other_formulas": [{"formula": "Fe9Ge", "space_group": "C2/m", "share_of_atoms": 0.634, "formation_energy_eV_per_atom": -0.05, "structure_is_by_analogy": true}, {"formula": "Fe8Ni", "space_group": "I4/mmm", "share_of_atoms": 0.202, "formation_energy_eV_per_atom": -0.044, "structure_is_from": "Alexandria"}, {"formula": "Ni5Ge3", "space_group": "C2/c", "share_of_atoms": 0.164, "formation_energy_eV_per_atom": -0.27, "structure_is_from": "the Materials Project"}], "energy_above_that_mixture_meV_per_atom": 68, "lower_form_from_a_second_start": {"space_group": "C2/m", "cell": {"a": 8.438, "b": 3.994, "c": 6.018, "beta": 110.52}, "sites": [["Fe", "4i", 0.0002, 0, 0.2444], ["Fe", "4i", 0.2452, 0, 0.6271], ["Fe", "4i", 0.2485, 0, 0.1198], ["Ni", "2b", 0, 0.5, 0], ["Ge", "2d", 0, 0.5, 0.5]]}}, "structure": {"cell": {"a": 7.172, "b": 3.968, "c": 7.224, "beta": 112.27}, "sites": [["Fe", "4i", 0.1237, 0, 0.3685], ["Fe", "4i", 0.2468, 0, 0.7457], ["Fe", "4i", 0.3745, 0, 0.1194], ["Ni", "2a", 0, 0, 0], ["Ge", "2d", 0, 0.5, 0.5]], "relaxed_in": "r²SCAN", "before_relaxation": {"source": "a calculated one from the Alexandria database", "space_group": "C2/m", "cell": {"a": 7.457, "b": 3.818, "c": 7.495, "beta": 118.1}, "sites": [["Fe", "4i", 0.1219, 0, 0.3702], ["Fe", "4i", 0.2511, 0, 0.7501], ["Fe", "4i", 0.373, 0, 0.1198], ["Ni", "2a", 0, 0, 0], ["Ge", "2d", 0, 0.5, 0.5]]}}, "notes_on_the_results": {"notes": ["Started from a learned potential's guess instead, DFT relaxes the crystal into another form, with space group C2/m and 11.87 Å³ per atom, which is 19 meV per atom lower, and which the energy above the hull doesn't count. That form is ferromagnetic, with moments of up to 2.79 μB within atomic spheres.", "Neighbours in that form: Fe1 has 9 Fe (4 at 2.45 to 2.50 and 5 at 2.82 to 2.94 Å), 2 Ni at 2.48 Å and 2 Ge at 2.52 Å. Fe2 has 8 Fe at 2.45 to 2.83 Å, 1 Ni at 2.50 Å and 3 Ge (1 at 2.52 and 2 at 2.78 Å). Fe3 has 8 Fe (6 at 2.45 to 2.50 and 2 at 2.82 Å), 3 Ni (1 at 2.47 and 2 at 2.80 Å) and 1 Ge at 2.52 Å. Ni has 12 Fe at 2.47 to 2.80 Å. Ge has 12 Fe (8 at 2.52 and 4 at 2.78 Å). The shortest Ni–Ge distance is 3.01 Å, Ni–Ni 3.99 Å and Ge–Ge 3.99 Å.", "The other values and the later notes are of the crystal, and not of that form."]}, "run_times": {"relaxation_and_ground_state": ["The learned potential PET-OMat, first guess at the structure, which DFT may not use (8 atoms): 9 s on 4 vCPUs (Intel Xeon).", "r²SCAN single point, 4 runs (8 atoms): from 7 s to 17 s (both of those: 108 k-points, spin-polarised) on 4 vCPUs, summing to 49 s.", "r²SCAN single point, 89 runs (spin-polarised): from 7 s (16 atoms, 240 k-points, light settings) to 49 s (16 atoms, 480 k-points) on 16 vCPUs, summing to 29 min.", "r²SCAN relaxation, 15 runs (spin-polarised): from 15 s (8 atoms, 400 k-points, 5 steps) to 65 s (16 atoms, 216 k-points, 7 steps) on 16 vCPUs, summing to 7.7 min.", "r²SCAN single point with band energies, 2 runs (8 atoms, 980 k-points, bands at 318 k-points, spin-polarised): 35 to 43 s each on 16 vCPUs (Intel Xeon).", "Together these used 10 vCPU-hours."]}}